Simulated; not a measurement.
{"formula": "Ca3Zr3WN8", "space_group": "R-3m", "property": "band gap under pressure", "method": {"name": "r²SCAN, from cells of slightly less and more volume with the shape and atoms relaxed, at 0 K", "program": "dft", "known_error": "In our tests of r²SCAN on nine mostly stiff crystals without moments, the gap's dE/d ln V was on average 1.0 eV from the measured one and its dE/dP 7 meV per GPa, though a soft crystal's error per GPa can be many times that."}, "notes": ["The slopes leave out spin–orbit coupling, which can change them."], "structure": {"cell": {"a": 6.464, "c": 16.846}, "sites": [["Ca", "9d", 0.5, 0, 0.5], ["Zr", "9e", 0.5, 0, 0], ["W", "3a", 0, 0, 0], ["N", "6c", 0, 0, 0.2621], ["N", "18h", 0.1543, 0.8457, 0.0664]], "relaxed_in": "r²SCAN", "starting_structure": "a calculated one from the Alexandria database"}, "values": {"gap_slope_with_pressure_meV_per_GPa": -6.5, "gap_slope_with_log_volume_eV": 1.08, "least_direct_gap_slope_with_log_volume_eV": 1.08, "hydrostatic_bulk_modulus_GPa": 166}, "ground_state": {"method": "r²SCAN", "program": "dft", "energy_above_hull_meV_per_atom": 50, "band_gap_eV": 0.75, "band_gap_with_spin_orbit_eV": 0.72, "magnetic_order": "none"}, "notes_on_the_results": {"notes": ["With 2% less and more volume (steps of 0.02 in ln V), and the shape and atoms relaxed, the pressure changes by +3.45 and −3.17 GPa, which is a bulk modulus of 166 GPa. Each 1% of volume changes a by 0.29% and c by 0.42%.", "The r²SCAN gap changes by −23 meV when squeezed and by +21 meV when stretched, so dE/d ln V is 1.08 eV and dE/dP is −6.5 meV per GPa.", "The gap stays direct, so the least direct gap has nearly the same slope.", "The remaining notes are on the crystal's structure and ground state.", "At its size, the gap in r²SCAN is typically 20 to 40% too narrow, by our tests, and can be under half the real one."]}, "run_times": {"this_property": ["r²SCAN relaxation in a fixed cell, 5 runs (15 atoms, 6×6×6 k-mesh): from 7 s (1 step) to 13 s (3 steps) on 16 vCPUs, summing to 47 s.", "r²SCAN single point with band energies, 3 runs (15 atoms, 5×5×5 k-mesh): from 15 s (bands at 30 k-points) to 19 s (bands at 26 k-points) on 4 vCPUs (AMD EPYC), summing to 51 s.", "Together these used 16 vCPU-minutes."]}}